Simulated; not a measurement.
{"formula": "K4CdP2", "space_group": "R-3m", "property": "band gap under pressure", "method": {"name": "r²SCAN+rVV10, from cells of slightly less and more volume with the shape and atoms relaxed, at 0 K", "program": "dft", "known_error": "In our tests of r²SCAN on nine mostly stiff crystals without moments, the gap's dE/d ln V was on average 1.0 eV from the measured one and its dE/dP 7 meV per GPa, though a soft crystal's error per GPa can be many times that."}, "notes": ["The remaining notes are on the crystal's structure and ground state.", "The gap in r²SCAN+rVV10 is typically 20 to 30% too narrow, by our tests."], "values": {"gap_slope_with_pressure_meV_per_GPa": 106, "gap_slope_with_log_volume_eV": -1.98, "least_direct_gap_slope_with_log_volume_eV": -2.28, "hydrostatic_bulk_modulus_GPa": 18.6}, "structure": {"cell": {"a": 5.64, "c": 26.948}, "sites": [["K", "6c", 0, 0, 0.2079], ["K", "6c", 0, 0, 0.3925], ["Cd", "3a", 0, 0, 0], ["P", "6c", 0, 0, 0.0887]], "relaxed_in": "r²SCAN+rVV10", "starting_structure": "a calculated one from the Materials Project"}, "ground_state": {"method": "r²SCAN+rVV10", "program": "dft", "energy_above_hull_meV_per_atom": 0, "band_gap_eV": 1.14, "magnetic_order": "none"}, "notes_on_the_results": {"notes": ["With 2% less and more volume (steps of 0.02 in ln V), and the shape and atoms relaxed, the pressure changes by +0.39 and −0.36 GPa, which is a bulk modulus of 18.6 GPa. Each 1% of volume changes a by 0.37% and c by 0.27%.", "The r²SCAN+rVV10 gap changes by +40 meV when squeezed and by −39 meV when stretched, so dE/d ln V is −1.98 eV and dE/dP is 106.3 meV per GPa.", "The least direct gap changes by +46 meV when squeezed and by −45 meV when stretched, so its dE/d ln V is −2.28 eV and its dE/dP is 122.4 meV per GPa."]}, "run_times": {"this_property": ["r²SCAN+rVV10 relaxation in a fixed cell, 5 runs (7 atoms, 196 k-points): from 6 s (1 step) to 10 s (4 steps) on 16 vCPUs (AMD EPYC), summing to 40 s.", "r²SCAN+rVV10 single point with band energies, 3 runs (7 atoms, 32 k-points, bands at 27 k-points): 9 to 11 s each on 4 vCPUs (AMD EPYC), summing to 31 s.", "Together these used 13 vCPU-minutes."]}}